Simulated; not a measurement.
{"formula": "Co4MnSe8", "space_group": "F-43m", "property": "lattice thermal conductivity", "of": {"temperature_K": 600}, "method": {"name": "the phonons' Boltzmann equation with three-phonon, four-phonon and isotope scattering but none by electrons or spins, and wave-like tunnelling between branches, on forces from r²SCAN", "program": "The DFT code, phono3py 4.13 and FourPhonon 1.3, with our own scripts for the force constants", "known_error": "In our test on six metals, against the lattice's part in published calculations that have the electrons' scattering, three came within 15% and three were about 2 to 4 times too high, and four carbides and nitrides that we checked for their high values were 4 to 9 times too high."}, "notes": ["The crystal is taken as perfectly ordered, and any mixing of its elements on one kind of site, as in a solid solution, would usually lower the conductivity, and greatly if their masses differ widely.", "The conductivity is a mean over directions, for the perfect lattice as it is at 0 K, whether or not that survives to this temperature.", "The force constants were fitted to the forces in 58 randomly displaced supercells, without the long-range forces of Born charges, which need a gap.", "The forces are those of the ferromagnetic state that was calculated, at 0 K. Heat that the spins carry is left out, and so is their scattering of phonons. That scattering would lower the lattice's part, above all where the spins are disordered.", "In r²SCAN the crystal has no gap, or one of under 0.1 eV. Heat that electrons carry, which is most of a good metal's, is left out, and so is their scattering of phonons. In our test, InAs, InSb and black phosphorus, whose calculated gaps are under 0.1 eV, came within 13% of their measured conductivities. Cu, TiC and θ-TaN came within 15% of the lattice's part in published calculations that have that scattering, but W was 4 times as high. Al was about 2 to 3.5 times as high as published even without it. TiN, HfN, TaC and NbC, which were checked for their high values, were 4 to 9 times as high as published lattice parts.", "The strongest bonds set the cubic forces' share, which says little of a loosely held atom.", "The carriers' medians are weighted by the heat that each mode carries, and that of the free path needn't be the product of the other two. These medians follow whichever modes still carry the heat, so more scattering can raise them.", "Branches are counted from the lowest at each wavevector.", "The phonons' mesh has 729 wavevectors, and a listed mode's share of the heat is that of all its equivalent wavevectors together. The modes nearest Γ also stand for the longer waves that the mesh misses, so their shares, and those of the lowest frequencies, depend on the mesh.", "Tunnelling between branches is in the conductivity, and is left out of the shares of the heat and of the medians.", "An element's sites are numbered in the order in which the structure lists them.", "The heat capacity and the diffusivity too are the vibrations' alone.", "The supercells' electrons are smeared by 0.2 eV, which weakens any anomaly that comes from the Fermi surface.", "Wavevectors q are in the reciprocal axes of the conventional cell.", "The remaining notes are on the crystal's structure and ground state.", "Without a U, r²SCAN can turn an insulating sulfide or selenide with moments into a metal, as r²SCAN did GaV₄S₈ in our tests, though most such metals had no gap in HSE06 either.", "r²SCAN can give a metal moments that are too large, or that the real one lacks, and can choose the wrong order."], "caution": "The crystal's structure or ground state is in some doubt; see the notes after the results.", "structure": {"cell": {"a": 10.031}, "sites": [["Co", "16e", 0.3785, 0.3785, 0.3785], ["Mn", "4a", 0, 0, 0], ["Se", "16e", 0.138, 0.138, 0.138], ["Se", "16e", 0.6117, 0.6117, 0.6117]], "relaxed_in": "r²SCAN", "starting_structure": "a calculated one from the Alexandria database"}, "values": {"conductivity_W_per_m_K": 4.0, "isotopically_pure_conductivity_W_per_m_K": 4.1, "conductivity_in_100_nm_grains_W_per_m_K": 2.6, "frequency_below_which_heat_is_carried_in_100_nm_grains_cm-1": {"50%": 49, "90%": 105}, "percent_of_heat_by_the_lowest_three_branches_in_100_nm_grains": 80, "lattice_thermal_diffusivity_mm2_per_s": 1.9, "isochoric_heat_capacity_MJ_per_m3_K": 2.1, "heat_carriers": {"median_free_path_nm": 40, "median_speed_km_per_s": 2.1, "median_lifetime_ps": 19, "percent_of_heat_capacity_that_carries_half_the_heat": 0.94}, "frequency_below_which_heat_is_carried_cm-1": {"50%": 42, "90%": 90}, "percent_of_heat_by_frequency_cm-1": {"0 to 20": 11, "20 to 40": 34, "40 to 60": 31, "60 to 80": 13, "80 to 100": 4, "100 to 120": 2, "120 to 140": 3, "over 140": 3}, "percent_of_heat_by_branch": {"1": 26, "2": 32, "3": 29, "4": 2, "5": 2, "6": 2, "7 to 39": 7}, "modes_that_carry_the_most_heat": [{"branch": 3, "at": "q = (1/9, 1/9, 1/9)", "equivalent_wavevectors": 8, "frequency_cm-1": 27, "speed_km_per_s": 4.2, "lifetime_ps": 56, "percent_of_heat": 8.1}, {"branch": 3, "at": "q = (1/3, 1/9, 1/9)", "equivalent_wavevectors": 24, "frequency_cm-1": 49, "speed_km_per_s": 3.5, "lifetime_ps": 19, "percent_of_heat": 4.3}, {"branch": 3, "at": "q = (2/9, 0, 0)", "equivalent_wavevectors": 6, "frequency_cm-1": 29, "speed_km_per_s": 3.8, "lifetime_ps": 46, "percent_of_heat": 4.0}, {"branch": 1, "at": "q = (1/3, 1/9, 1/9)", "equivalent_wavevectors": 24, "frequency_cm-1": 27, "speed_km_per_s": 2.3, "lifetime_ps": 36, "percent_of_heat": 3.3}, {"branch": 3, "at": "q = (2/9, 2/9, 0)", "equivalent_wavevectors": 12, "frequency_cm-1": 42, "speed_km_per_s": 3.7, "lifetime_ps": 25, "percent_of_heat": 3.2}, {"branch": 2, "at": "q = (2/9, 2/9, 0)", "equivalent_wavevectors": 12, "frequency_cm-1": 25, "speed_km_per_s": 2.3, "lifetime_ps": 61, "percent_of_heat": 3.2}, {"branch": 1, "at": "q = (1/9, 1/9, 1/9)", "equivalent_wavevectors": 8, "frequency_cm-1": 13, "speed_km_per_s": 2.0, "lifetime_ps": 85, "percent_of_heat": 2.9}, {"branch": 2, "at": "q = (1/9, 1/9, 1/9)", "equivalent_wavevectors": 8, "frequency_cm-1": 13, "speed_km_per_s": 2.0, "lifetime_ps": 85, "percent_of_heat": 2.9}], "heat_capacity_weighted_anharmonic_linewidth_percent_of_frequency": 1.9, "cubic_forces_at_classical_thermal_displacements_percent_of_harmonic": 26, "four_phonon_percent_of_heat_carrying_phonons_scattering": 9, "tunnelling_percent_of_conductivity": 4}, "ground_state": {"method": "r²SCAN", "program": "dft", "energy_above_hull_meV_per_atom": 42, "magnetic_order": "ferromagnetic"}, "notes_on_the_results": {"notes": ["The conductivity would be 10% higher without four-phonon scattering, and unchanged in the relaxation-time approximation.", "Our own correction for the longest sound waves, which phono3py's mesh samples poorly, gives 12% of the conductivity.", "The grains' walls are taken to scatter every phonon. The conductivity in grains includes 0.14 W/(m K) of tunnelling, which was calculated again with the walls' scattering added to the modes' widths.", "Tunnelling isn't calculated again for the mean values without four-phonon scattering and with one isotope of each element, but is held at 0.15 W/(m K).", "By the fitted force constants, the lowest optical mode at Γ is 101 cm⁻¹, with 72% of its kinetic energy on Se (38% on Se1 and 33% on Se2) and 28% on Co; and the lowest mode of the waves that double the cell, at L, is 45 cm⁻¹, moving the atoms mostly across the wavevector, with 71% of its kinetic energy on Se (35% on Se1 and 35% on Se2) and 25% on Co. A mode can be low because its atoms are heavy, so these shares needn't show which atom is held most loosely.", "A separate calculation of its harmonic spectrum, by frozen waves, found no imaginary mode at its own wavevectors.", "The remaining notes are on the crystal's structure and ground state.", "The Mn ions lie on a symmetry axis and, by a rough count from the net moment, may have their d level partly filled. Uniform strains that split it led to no clearly lower state, but no run started from a Jahn–Teller distortion that alternates from ion to ion. So r²SCAN could have missed a gap that needs such a distortion, or an order of the orbitals or charges."]}, "run_times": {"this_property": ["Drawing of randomly displaced supercells: 1 s on 4 vCPUs (AMD EPYC).", "r²SCAN single point, 64 runs (spin-polarised): from 53 s (39 atoms, 24 k-points) to 5.1 min (65 atoms, 50 k-points) on 16 vCPUs, summing to 1.9 h.", "phono3py and FourPhonon, phonon Boltzmann transport with three-phonon scattering and randomly sampled four-phonon processes, after a fit of force constants to given forces (13 atoms, 729 three-phonon q-points): 71 s on 16 vCPUs (AMD EPYC).", "Together these used 30 vCPU-hours."]}}